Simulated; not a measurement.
{"formula": "Tl2GaF8", "space_group": "C2/m", "property": "relaxed structure and formation energy", "method": {"name": "r²SCAN", "program": "our DFT code", "known_error": "On oxides and halides in our tests, it missed measured formation enthalpies by 0.07 eV per atom and volumes by 1% on average. Its competing phases and elements may have used any of our builds. Put on one zero, their energies agreed within 0.13 meV per atom in nine of ten, but about one magnetic run in fifty ended in another state."}, "notes": ["A learned potential took the relaxation's first steps, and DFT finished it. No distortion of lower symmetry was looked for, except any that an order of spins or orbitals brings, so the crystal may be unstable against one.", "The values with spin–orbit coupling rest on a further run, with no atom moved. All the others leave it out. In our tests on six compounds, our DFT code and VASP differed by 0.01 eV per atom on average in the coupling's effect on the formation energy.", "The hull is built from a list of measured and predicted phases of these elements, in the same method. Most of those were relaxed by a learned potential and then loosely by DFT, which in a few left the potential's cell as it was.", "Without spin–orbit coupling, which lowers free atoms of Tl, Pb, Bi and Po, the cohesive energy is too high.", "The states at the Fermi level are averaged over about 0.1 eV.", "A label such as F1 counts that element's sites, in the structure's order.", "The formation energy is relative to hcp Tl, α-Ga and F₂ molecules.", "Our list of phases has no other structure of this formula, so none was compared."], "caution": "Some of these results are doubtful; see the notes after them.", "structure": {"cell": {"a": 9.418, "b": 7.208, "c": 4.581, "beta": 109.12}, "sites": [["Tl", "4i", 0.3319, 0, 0.6356], ["Ga", "2a", 0, 0, 0], ["F", "4i", 0.1215, 0, 0.7573], ["F", "4i", 0.4113, 0, 0.1984], ["F", "8j", 0.1339, 0.1825, 0.256]], "relaxed_in": "r²SCAN", "before_relaxation": {"source": "a calculated one from the Alexandria database", "space_group": "C2/m", "cell": {"a": 9.555, "b": 7.335, "c": 4.67, "beta": 109.1}, "sites": [["Tl", "4i", 0.3318, 0, 0.6366], ["Ga", "2a", 0, 0, 0], ["F", "4i", 0.1219, 0, 0.759], ["F", "4i", 0.4134, 0, 0.2012], ["F", "8j", 0.1344, 0.182, 0.2573]]}}, "values": {"formation_energy_eV_per_atom": -2.278, "energy_above_hull_meV_per_atom": 66, "cohesive_energy_eV_per_atom": 3.55, "band_gap_eV": 0.0, "states_at_fermi_level_per_eV_per_atom": 0.11, "unenhanced_sommerfeld_coefficient_mJ_per_K2_per_mol_of_atoms": 0.25, "density_g_per_cm3": 7.13, "volume_Å3_per_atom": 13.36, "magnetic_order": "none", "formation_energy_with_spin_orbit_eV_per_atom": -2.249, "band_gap_with_spin_orbit_eV": 0.0, "states_at_fermi_level_with_spin_orbit_per_eV_per_atom": 0.11, "dimensions_of_bonding": 3, "is_polar": false, "nearest_neighbours_Å": {"Ga–F": 1.84, "Tl–F": 2.23}, "neighbours": {"Tl": "8 F at 2.23 to 2.47 Å [TlF₈ triangular dodecahedron]", "Ga": "6 F (2 at 1.84 and 4 at 1.93 Å) [GaF₆ octahedron, angles 86 to 94°]", "F1": "1 Ga at 1.84 Å and 1 Tl at 2.23 Å (Ga–F–Tl 159°)", "F2": "3 Tl (1 at 2.28, 1 at 2.36 and 1 at 2.44 Å)", "F3": "1 Ga at 1.93 Å and 2 Tl at 2.34 and 2.47 Å"}, "shortest_distances_of_other_pairs_Å": {"Tl–Ga": 3.51, "Tl–Tl": 3.76}, "lowest_mixture_of_other_formulas": [{"formula": "Tl2F5", "space_group": "P6_3mc", "share_of_atoms": 0.636, "formation_energy_eV_per_atom": -2.025, "structure_is_by_analogy": true}, {"formula": "GaF3", "space_group": "R-3c", "share_of_atoms": 0.364, "formation_energy_eV_per_atom": -2.903, "structure_is_from": "the Materials Project"}], "energy_above_that_mixture_meV_per_atom": 66}, "notes_on_the_results": {"notes": ["Through its 8 F, Tl shares edges with 4 Tl and 1 Ga, and corners with 2 Tl and 3 Ga. Through its 6 F, Ga shares edges with 2 Tl, and corners with 6 Tl.", "No moments survive from a start with parallel spins.", "Its Fermi level lies about 1.9 eV above a gap of about 1.6 eV, with 1 electron between them for every 11 atoms.", "In our runs, under 1% of the halogen-rich crystals that began from a measured structure were metals without moments. So the real crystal may distort, split its valences or take moments, and have a gap, though HSE06 seldom opened one in such a metal's own structure."]}, "run_times": {"relaxation_and_ground_state": ["The learned potential PET-MAD, first guess at the structure, which DFT may not use (11 atoms): 7 s on 4 vCPUs (AMD EPYC).", "Our DFT code, r²SCAN single point, 3 runs (11 atoms): from 4 s (147 k-points, light settings) to 7 s (147 k-points, spin-polarised, light settings) on 4 vCPUs (AMD EPYC), summing to 17 s.", "Our DFT code, r²SCAN single point (11 atoms, 660 k-points): 11 s on 16 vCPUs (Intel Xeon).", "Our DFT code, r²SCAN relaxation (11 atoms, 288 k-points, 6 steps): 6 s on 16 vCPUs (AMD EPYC).", "Our DFT code, r²SCAN single point with band energies (11 atoms, 324 k-points, bands at 392 k-points): 15 s on 16 vCPUs (Intel Xeon).", "Our DFT code, r²SCAN single point with density of states (11 atoms, 147 k-points, 1,176-point k-mesh for the density of states): 9 s on 16 vCPUs (Intel Xeon).", "Our DFT code, r²SCAN+SOC single point with density of states (11 atoms, 147 k-points, 1,176-point k-mesh for the density of states): 31 s on 16 vCPUs (Intel Xeon).", "Together these used 21 vCPU-minutes."]}}